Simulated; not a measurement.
{"formula": "Zr2Rh", "space_group": "I4/mcm", "property": "phonon spectrum", "method": {"name": "harmonic phonons by finite displacements in r²SCAN", "program": "Our DFT code for the forces and phonopy 4.13 for the interpolation, with our own scripts for the force constants and sums", "known_error": "In our tests of r²SCAN, 11 of 136 crystals with a measured structure had an imaginary mode, and in 7 crystals whose lowest mode was at 20i to 73i cm⁻¹, VASP's lay within 9 cm⁻¹ of it."}, "notes": ["The force constants are from frozen waves at 4 distinct wavevectors, on a superlattice that is at least 10 Å across. The softest waves were calculated again with more k-points.", "The electrons are smeared by 0.15 eV, which weakens any anomaly that comes from the Fermi surface.", "The zone's boundary is listed only where a wave doubles the cell.", "In a metal an imaginary mode can depend on the functional: in our test on a compound without moments, one of about 70i cm⁻¹ in r²SCAN was a real 75 in PBEsol.", "The k-points can move a metal's low modes far: in our tests a denser mesh raised one by half in one metal, and made a large imaginary one real in another.", "The dispersion's lines are in the reciprocal axes of the conventional cell, and run from Γ up to the wave that doubles the primitive cell. A point with * is interpolated, which is least sure for the lowest branches, and can make a real mode imaginary. A mode with * that lies below the lowest calculated one may be the interpolation's own error.", "A negative frequency is an imaginary one.", "Wavevectors q are in the reciprocal axes of the conventional cell.", "The remaining notes are on the crystal's structure and ground state.", "A real form can lie above another if it is made at high pressure or temperature. DFT can also misrank two forms, as r²SCAN puts rutile above anatase, and hcp Co above bcc."], "caution": "Some of these results are doubtful; see the notes after them.", "structure": {"cell": {"a": 6.487, "c": 5.669}, "sites": [["Zr", "8h", 0.1675, 0.6675, 0], ["Rh", "4a", 0, 0, 0.25]], "relaxed_in": "r²SCAN", "starting_structure": "a calculated one from the Materials Project"}, "values": {"has_imaginary_modes": true, "most_imaginary_frequency_cm-1": -15, "most_imaginary_at": "q = (1/2, 1/2, 0)", "highest_frequency_cm-1": 217, "optical_frequencies_at_gamma_cm-1": [88, 88, 89, 89, 108, 116, 130, 131, 138, 139, 163, 163, 166, 166, 201], "frequencies_at_zone_boundary_cm-1": {"q = (1/2, 1/2, 0)": [-15, 55, 59, 62, 74, 99, 112, 116, 119, 120, 124, 130, 141, 155, 160, 172, 176, 217], "q = (0, 0, 1)": [49, 49, 72, 72, 78, 100, 103, 103, 112, 126, 126, 133, 160, 162, 162, 173, 209, 216], "q = (1/2, 0, 1/2)": [60, 60, 66, 66, 87, 87, 108, 108, 128, 128, 144, 144, 156, 156, 168, 168, 174, 174]}, "dispersion_cm-1": {"(ζ, 0, 0)": {"ζ = 0": [0, 0, 0, 88, 88, 89, 89, 108, 116, 130, 131, 138, 139, 163, 163, 166, 166, 201], "ζ = 1/4*": [-14, 28, 63, 81, 85, 96, 98, 105, 117, 117, 120, 133, 140, 163, 167, 170, 171, 205], "ζ = 5/12*": [-21, 44, 66, 87, 97, 98, 99, 105, 110, 110, 111, 139, 142, 162, 166, 174, 177, 209], "ζ = 1/2*": [-20, 51, 58, 91, 92, 96, 100, 102, 114, 115, 115, 139, 144, 161, 166, 178, 179, 211], "ζ = 3/4*": [28, 45, 65, 76, 86, 93, 95, 113, 123, 124, 124, 125, 155, 160, 166, 176, 203, 211], "ζ = 1": [49, 49, 72, 72, 78, 100, 103, 103, 112, 126, 126, 133, 160, 162, 162, 173, 209, 216]}, "(ζ, ζ, 0)": {"ζ = 0": [0, 0, 0, 88, 88, 89, 89, 108, 116, 130, 131, 138, 139, 163, 163, 166, 166, 201], "ζ = 1/8*": [5, 20, 44, 84, 87, 93, 93, 106, 117, 123, 129, 134, 136, 164, 165, 166, 171, 203], "ζ = 1/4*": [19, 38, 58, 81, 92, 98, 104, 105, 109, 118, 126, 128, 134, 156, 170, 170, 175, 209], "ζ = 3/8*": [30, 39, 53, 71, 84, 101, 113, 115, 115, 115, 124, 129, 138, 146, 172, 172, 174, 215], "ζ = 1/2": [-15, 55, 59, 62, 74, 99, 112, 116, 119, 120, 124, 130, 141, 155, 160, 172, 176, 217]}, "(0, 0, ζ)": {"ζ = 0": [0, 0, 0, 88, 88, 89, 89, 108, 116, 130, 131, 138, 139, 163, 163, 166, 166, 201], "ζ = 1/4*": [15, 15, 59, 81, 81, 94, 94, 111, 125, 129, 142, 148, 149, 153, 153, 169, 169, 192], "ζ = 1/2*": [42, 42, 67, 67, 100, 102, 105, 105, 118, 136, 136, 152, 154, 155, 166, 166, 179, 183], "ζ = 3/4*": [53, 53, 66, 66, 99, 109, 112, 112, 113, 122, 122, 123, 160, 162, 162, 168, 203, 206], "ζ = 1": [49, 49, 72, 72, 78, 100, 103, 103, 112, 126, 126, 133, 160, 162, 162, 173, 209, 216]}}, "density_of_states": {"bin_width_cm-1": 20, "percent_of_modes": [1, 3, 6, 10, 12, 18, 15, 11, 17, 3, 3], "percent_imaginary": 1.1}, "mean_frequency_cm-1": null, "zero_point_energy_meV_per_atom": null, "vibrational_entropy_J_per_K_mol_atoms": null, "isochoric_heat_capacity_J_per_K_mol_atoms": null}, "ground_state": {"method": "r²SCAN", "program": "our DFT code", "energy_above_hull_meV_per_atom": 7, "magnetic_order": "none"}, "notes_on_the_results": {"notes": ["There are imaginary modes at 1 of the 4 wavevectors that were calculated. The lowest calculated mode is 15i cm⁻¹ at q = (1/2, 1/2, 0). It has 65% of its kinetic energy on Rh and 35% on Zr, and moves the atoms mostly perpendicular to c. Rh moves furthest. So the crystal, as calculated, would probably distort at 0 K, unless zero-point motion prevents it. Heat can make such a structure stable, which harmonic phonons can't show.", "The sums over the modes don't count as values, since they need every mode to be real. With every imaginary mode, which is 1.1% of all, taken as a real one of the same size, the sums over the zone give a mean frequency of 119 cm⁻¹, a zero-point energy of 22.2 meV per atom, and at 298 K an entropy of 41.8 and a heat capacity of 24.2 J/(K·mol of atoms).", "The remaining notes are on the crystal's structure and ground state.", "The crystal lies 7 meV per atom above another structure of this formula, one built by analogy with a form of Ti₂Rh, in space group I4/mmm."]}, "run_times": {"this_property": ["Our DFT code, r²SCAN single point, 2 runs (6 atoms): 16 s (768 k-points) and 34 s (2,048 k-points) on 4 vCPUs (AMD EPYC).", "Our DFT code, r²SCAN single point, 17 runs: from 16 s (6 atoms, 768 k-points) to 88 s (12 atoms, 1,024 k-points) on 16 vCPUs (AMD EPYC), summing to 12 min.", "phonopy, phonon spectrum and thermal properties from given force constants (6 atoms): 1 s on 4 vCPUs (AMD EPYC).", "phonopy, phonon density of states from given force constants (6 atoms): 2 s on 4 vCPUs (AMD EPYC).", "phonopy, phonon dispersion from given force constants (6 atoms): 2 s on 4 vCPUs (AMD EPYC).", "Together these used 3.2 vCPU-hours."]}}